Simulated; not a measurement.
{"formula": "YTiPd6", "space_group": "P4/mmm", "property": "optical response and colour of a metal", "method": {"name": "r²SCAN", "program": "dft", "known_error": "In our tests on 21 metals, its reflectance near 633 nm missed the measured one by 4 percentage points in the median, but by 19 to 28 in copper, TiN and AuAl₂, and in an earlier test by 38 in VN."}, "notes": ["The spectrum is that of independent particles, without local fields or spin–orbit coupling. The free electrons' damping isn't calculated, but taken as 0.1 eV. The transitions between bands are smeared by 0.1 eV, and their lifetimes, which would smooth peaks and dips, are left out.", "A reflectance is a flat surface's at normal incidence, and the colour is that of its mirror reflection in daylight. They and ε are means over polarisations. The film is free-standing and has that mean ε, and the sunlight is AM1.5G. The sphere is far smaller than the wavelength, and a value for a range is a mean over photon energy. The dip is the lowest clear local minimum from 390 to 750 nm, and its place is only rough.", "The lowest plasmon is taken as the first energy at which ε₁ rises through zero with an ε₂ under 2, or under 5 if that zero is sharp. The strongest peak of energy loss can lie far higher. Over 8 eV ε₁ often grazes zero, so the plasmon can be many eV wide, and another zero could have counted. Its energy hasn't been tested against measurement."], "structure": {"cell": {"a": 3.999, "c": 7.973}, "sites": [["Y", "1a", 0, 0, 0], ["Ti", "1b", 0, 0, 0.5], ["Pd", "1c", 0.5, 0.5, 0], ["Pd", "1d", 0.5, 0.5, 0.5], ["Pd", "4i", 0, 0.5, 0.2673]], "relaxed_in": "r²SCAN", "starting_structure": "a calculated one from the Alexandria database"}, "values": {"unscreened_plasma_energy_of_free_electrons_eV": 3.69, "polarisation_of_plasmon_and_onset": "none, as they are those of the mean ε", "lowest_plasmon_eV": 9.21, "interband_onset_eV": null, "reflectance_percent": {"450 nm": 54, "550 nm": 57, "633 nm": 65, "650 nm": 64}, "permittivity_at_633_nm": {"ε1": 1.5, "ε2": 43}, "dip_in_reflectance": {"wavelength_nm": 500, "reflectance_percent": 52}, "interband_ε2": {"0.5 eV": 3.4, "0.75 eV": 8.3, "1 eV": 8.5, "1.25 eV": 21, "1.5 eV": 34, "2 eV": 40, "3 eV": 27, "5 eV": 7.4}, "colour_CIELAB": {"L*": 81, "a*": 5, "b*": 4, "C*": 7}, "sunlight_absorbed_by_an_opaque_piece_percent": 44, "daylight_through_a_10_nm_film_percent": 16, "width_of_hyperbolic_range_eV": 0.0, "absorption_of_a_small_sphere_in_water_um2_per_um3": {"400 to 700 nm": 9.3, "700 to 1350 nm": 2.1}, "mean_interband_ε2_from_800_to_2500_nm": 15}, "ground_state": {"method": "r²SCAN", "program": "dft", "energy_above_hull_meV_per_atom": 0, "magnetic_order": "none"}, "notes_on_the_results": {"notes": ["The mean ε₁ first rises through zero at 0.62 eV, but with an ε₂ of 10 that is too damped to count as a plasmon. The lowest zero that is sharp, or has little loss, is the plasmon at 9.21 eV.", "Up to 8 eV, the mean ε₂ of the transitions between bands has local peaks of 44 at 1.8 eV and 27 at 3.0 eV. It is already over 1 at 0.3 eV, the lowest energy that is looked at, so no onset is given. A clear window, in which it stays under 1 just above the plasmon, is looked for only where the plasmon lies under 5 eV.", "At 633 nm, depending on the polarisation, it reflects 66% across c and 62% along c, a contrast of 3 points by the unrounded values.", "Between 0.5 and 5 eV, a small sphere of it in water absorbs with its most prominent peak at 0.60 eV, where its cross-section for each volume is 6.3 μm² per μm³ and ε is −2.1 + 9.4i for the polarisation that absorbs most. By 5 eV that cross-section has risen further, to 71. The sphere's plasmon needs ε₁ near −3.5 and a small ε₂.", "From 2.11 eV to 2.38 eV, ε₁ is negative for one polarisation and positive for another, and that is the widest of several such stretches. But to count as hyperbolic it has to be larger in size than ε₂ in both, and no such range is 0.05 eV wide. Within that stretch it comes nearest at 2.26 eV, where ε is −3.3 + 24i across c and 3.2 + 22i along c."]}, "run_times": {"this_property": ["r²SCAN single point with independent-particle optics (8 atoms, 486 k-points, 79 empty bands, k·p interpolation between the k-points): 35 min on 4 vCPUs (AMD EPYC)."]}}